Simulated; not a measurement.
{"property": "core-level binding energies and their shifts (XPS)", "surface": "Ru(0001), with a quarter layer of O in hcp hollows (2×2)", "species": "HCOOH (formic acid), adsorbed whole. 1 of its O is bonded to 1 Ru of the surface. It donates 1 hydrogen bond.", "structure_from": "r²SCAN+rVV10 in our DFT code relaxed it, after a search with a learned potential. It's the lowest structure found in which the adsorbate stays whole, and its reactions, which may lead lower, weren't searched for. In that functional it lies at -1.29 eV from the clean slab and the free adsorbate.", "series": ["Core levels after adsorption of the carboxylic acids, RCOOH, on Ru(0001), with a quarter layer of O in hcp hollows (2×2), changing the group R", "Core levels after adsorption of HCOOH on metals with adsorbed O, changing the metal, with its usual cover of O", "Core levels after adsorption of HCOOH on the metals, nitrides and oxides that meet in selective deposition, changing the surface", "Core levels after adsorption of HCOOH on Ru(0001), changing how the surface is ended"], "slab": "The slab was cut from the bulk crystal, with 4 atomic layers. The lowest 2 are held at the bulk's places. Here its cell has 64 Ru, 6 O, C and 2 H in all, on 1.01 nm², which makes 0.99 of the added species per nm².", "definition": "A binding energy is the energy that takes one electron out of that atom's core shell, with the other electrons relaxed and the nuclei held, as in the main line of an X-ray photoelectron spectrum (XPS). It counts from the Fermi level. For a shift from a gas, the clean face's work function is added. A shift is this line less the other, so that a positive one is a higher binding energy. Its initial-state part is the change in the depth of the shell's Kohn–Sham level without a hole, and its final-state part is the rest, which is negative where the hole is better screened. Satellites, multiplets and vibrations are left out.", "method": "Plane-wave PAW DFT in VASP 6.6.1, in r²SCAN, RPBE and PBEsol, all on that one structure, with a cutoff of 450 eV, real-space projectors, Gaussian smearing of 0.15 eV, a shifted 3×3 mesh, and the Coulomb kernel cut off across the vacuum. The PAW files are Ru, O, C and H. Each energy is the difference of two self-consistent total energies, with and without the hole (ΔSCF). The hole is spherical and has no spin, and the rest of the core is frozen. The runs have no spin. The electron goes to the Fermi level. Our own classical correction, for a charge and its mirror image with the calculated dipole, takes out the repulsion of the hole's periodic images. Charges are Bader's, from critic2, and count the hole's own. They're only a rough guide to a shift, since a hole makes its atom's basin swell, and the border between two atoms of one element moves easily. So a species' gain of Bader electrons overstates what the hole draws from the slab, most of all where its atom is bonded to the surface. A bond here is a distance within about 0.4 Å of the sum of two covalent radii.", "scale": "The calculation gives only differences, so each functional is made to match one measured line of each element, which no shift depends on: O 1s at 539.9 eV in H2O gas (as given by Ozaki et al., 2016); C 1s at 290.84 eV in CH4 gas (as given by Wang and Chong, 2025); Ru 3d5/2 at 280 eV from the Fermi level in ruthenium (as given by the X-Ray Data Booklet).", "known_errors": "Our lab check was on faces of metals, clean and with atoms or small molecules. r²SCAN missed 19 measured shifts of the substrate's own top atoms by 0.07 eV on average, or 20% of their mean size (RPBE by 0.06 eV and PBEsol by 0.06 eV), and by 0.1 at most, and had the right sign in 15 of the 15 of 0.2 eV or more. It missed 34 binding energies by 0.20 eV on average, or 0.05% (RPBE by 0.26 eV and PBEsol by 0.27 eV), and by 0.7 at most. In a change of those from one species or surface to another it missed by 0.29 eV, or 23% of the changes' mean size. That met our own marks. On the molecules by which we chose the PAW files, r²SCAN's shifts differed on average from those of all-electron PySCF, whose whole core relaxes, by 0.03 eV for O (2%; 8 molecules; 0.05 eV in the final-state part alone), 0.05 eV for C (1%; 10 molecules; 0.03 eV in the final-state part alone) and 0.34 eV for Ru (5%; 3 molecules; 0.07 eV in the final-state part alone). In tests on Al, Cu or Ru, a line moved by 0.02 eV on average and 0.07 at most with the holes twice as far apart, at the same coverage (6 holes, in PBEsol); by 0.01 eV on average and 0.02 at most with a finer k-mesh (6 holes, in PBEsol); by 0.04 eV on average and 0.14 at most with a cutoff of 600 eV and exact projectors (6 holes, in r²SCAN). At the top of a tall species the holes' distance moved one by 0.11 eV. No thicker slab of a metal was tested. No shift of a surface species from a free molecule was checked against measurements, and such a one also has the error of the face's vacuum level. The lines are for this coverage, and include the field of the species in the other cells. In three PBEsol tests outside metals, a quarter of the coverage moved a line by 0.14 to 0.37 eV, or 14 to 27% of the species' change to the vacuum level. A line also depends on its structure: bonds 0.02 Å shorter moved one molecule's Hf 4f by 0.22 eV.", "substrate": {"about": "Its own lines are of a hole in a supercell of 96 atoms of the bulk crystal, at the slab's calculated lattice. The scales' crystals have lattices of their own, so even a pure metal's line can differ a little from the one that sets its scale.", "binding_energy_eV": {"Ru 3d5/2": {"r²SCAN": 279.99, "RPBE": 280.0, "PBEsol": 279.99}}, "clean_face's_work_function_eV": {"r²SCAN": 5.21, "RPBE": 5.02, "PBEsol": 5.3}, "work_function_with_the_species_in_r²SCAN_eV": 4.65}, "lines": [{"line": "O 1s", "atom": "O1", "which_is": "O in HCOOH, bonded to C, and to Ru of the surface", "atoms_like_it_with_itself": 1, "bond_lengths_ang": {"C": [1.23], "surface Ru": [2.15]}, "height_over_the_clean_face's_outermost_heavy_atom_ang": 1.0, "binding_energy_eV": {"r²SCAN": 532.23, "RPBE": 532.12, "PBEsol": 532.23}, "shifts": [{"from": "free HCOOH's O bonded to C", "eV": {"r²SCAN": -1.44, "RPBE": -1.65, "PBEsol": -1.43}, "initial-state_part_in_r²SCAN_eV": 1.79, "final-state_part_in_r²SCAN_eV": -3.23}], "in_r²SCAN": {"bader_charge_without_and_with_the_hole_e": [-1.2, -0.74], "species'_gain_of_bader_electrons_with_the_hole": 0.58, "correction_for_the_hole's_images_already_included_eV": -0.02}}, {"line": "C 1s", "atom": "C2", "which_is": "C in HCOOH, bonded to H and 2 O", "atoms_like_it_with_itself": 1, "bond_lengths_ang": {"H": [1.09], "O": [1.23, 1.29]}, "height_over_the_clean_face's_outermost_heavy_atom_ang": 2.0, "binding_energy_eV": {"r²SCAN": 287.5, "RPBE": 287.28, "PBEsol": 287.34}, "shifts": [{"from": "free HCOOH's C bonded to H and 2 O", "eV": {"r²SCAN": -3.02, "RPBE": -3.14, "PBEsol": -2.94}, "initial-state_part_in_r²SCAN_eV": 1.31, "final-state_part_in_r²SCAN_eV": -4.33}], "in_r²SCAN": {"bader_charge_without_and_with_the_hole_e": [1.63, 0.42], "species'_gain_of_bader_electrons_with_the_hole": 0.89, "correction_for_the_hole's_images_already_included_eV": -0.01}}, {"line": "O 1s", "atom": "O3", "which_is": "O in HCOOH, bonded to H and C", "atoms_like_it_with_itself": 1, "bond_lengths_ang": {"H": [1.01], "C": [1.29]}, "hydrogen_bonds": ["donated to O, 1.55 Å from the H"], "height_over_the_clean_face's_outermost_heavy_atom_ang": 2.2, "binding_energy_eV": {"r²SCAN": 533.28, "RPBE": 533.2, "PBEsol": 533.18}, "shifts": [{"from": "free HCOOH's O bonded to H and C", "eV": {"r²SCAN": -2.26, "RPBE": -2.42, "PBEsol": -2.28}, "initial-state_part_in_r²SCAN_eV": 0.71, "final-state_part_in_r²SCAN_eV": -2.97}], "in_r²SCAN": {"bader_charge_without_and_with_the_hole_e": [-1.25, -0.77], "species'_gain_of_bader_electrons_with_the_hole": 0.55, "correction_for_the_hole's_images_already_included_eV": -0.06}}, {"line": "Ru 3d5/2", "atom": "Ru4", "which_is": "surface Ru bonded to 9 Ru, and to O of the species", "atoms_like_it_with_itself": 1, "bond_lengths_ang": {"Ru": "2.58 to 2.72", "species O": [2.15]}, "height_over_the_clean_face's_outermost_heavy_atom_ang": -1.2, "binding_energy_eV": {"r²SCAN": 279.73, "RPBE": 279.75, "PBEsol": 279.78}, "shifts": [{"from": "the substrate's own line", "eV": {"r²SCAN": -0.26, "RPBE": -0.25, "PBEsol": -0.21}, "initial-state_part_in_r²SCAN_eV": -0.22, "final-state_part_in_r²SCAN_eV": -0.04}], "in_r²SCAN": {"bader_charge_without_and_with_the_hole_e": [0.17, -0.12], "correction_for_the_hole's_images_already_included_eV": 0.0}}], "agreement_of_the_functionals": {"shifts_whose_sign_they_agree_on": 4, "shifts_whose_sign_they_disagree_on": 0, "their_mean_span": "0.16 eV, or 9% of the shifts' mean size"}, "clean_face's_top_atoms'_binding_energies_in_r²SCAN_eV": ["O bonded to 3 Ru, 0.0 Å deep: 530.12", "Ru bonded to O and 9 Ru, 1.1 Å deep: 280.10", "Ru bonded to 9 Ru, 1.2 Å deep: 279.49", "Ru bonded to 12 Ru, 3.2 Å deep: 280.20"], "structure": {"about": "In Å, with z along the outward normal. The atoms with lines are numbered, and the rest of the species and the slab's nearest atoms follow.", "cell_ang": [[10.788, 0.0, 0.0], [-5.394, 9.343, 0.0], [0.0, 0.0, 21.0]], "atoms": ["O1 0.00 0.00 0.00", "C2 0.03 0.61 1.06", "O3 0.05 1.89 1.25", "Ru4 -0.01 0.20 -2.14", "H 0.03 2.43 0.39", "H 0.04 0.05 2.00", "O 0.00 3.28 -0.91", "Ru -1.38 0.98 -4.19", "Ru 1.37 0.98 -4.19", "Ru 0.00 -1.38 -4.18", "Ru -1.44 2.49 -2.11", "Ru 1.44 2.49 -2.11", "Ru -2.72 0.28 -2.10", "Ru 2.70 0.28 -2.10", "Ru -1.28 -2.20 -2.10", "Ru 1.27 -2.20 -2.10", "O 2.69 -1.36 -0.97", "O -2.70 -1.36 -0.97", "Ru -0.01 4.95 -2.09"]}, "run_times": ["the ground state of a slab in VASP, in PBEsol and then RPBE and then r²SCAN (73 atoms): 1,844 s on 16 vCPUs (AMD EPYC).", "a core hole of a slab in VASP, in PBEsol and then RPBE and then r²SCAN, 4 runs (73 atoms): 1,060 to 2,308 s each on 16 vCPUs (AMD EPYC, Intel Xeon)."]}